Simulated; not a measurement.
{"subject": "Segregation of Sb in place of Si to the (101) twin boundary of TiSi2 (C54)", "series": ["Guests in place of Si at the (101) twin boundary of TiSi2 (C54), in which the guest changes", "Sb in place of Si at the grain boundaries of TiSi2 (C54), in which the boundary changes"], "method": "Plane-wave PAW r²SCAN, at a cutoff of 360 eV, with no spin–orbit coupling, zero-point energy or entropy. The periodic cell has 168 sites and one guest for every 0.80 nm² of the boundary, 9.6 Å from its images. Its size is fixed, and its second boundary, whose atoms are held, is 14.5 Å away. The learned potential PET-MAD proposed forms at the boundary from 36 starts. r²SCAN relaxed 4 of those forms, mostly the likeliest to be lowest. The perfect crystal, in a cell of 96 sites, was searched likewise. Throughout, the perfect crystal included, the guest replaces one Si atom. It may prefer another sort of site, which isn't compared here. A guest beside a vacancy wasn't tried, and a large one may lie lower there. Relaxations ran to 0.015 eV/Å, looser than the program's default, on 6 k-points with a Gaussian smearing of 0.25 eV. Each energy is a single point on 24 k-points, at a smearing of 0.15 eV, with a search for lower electronic states, extrapolated to no smearing. In those the program solves a few k-points and interpolates to the rest, which isn't its default, and the search's trials take a coarser mesh. The other cells' meshes are about as dense. The other methods are such single points on r²SCAN's lowest structures, scaled to their own volume of TiSi2: PBEsol (330 eV, lengths × 0.996) and RPBE (330 eV, lengths × 1.0114). Neighbours are an element's atoms up to 1.25 times as far as its nearest. A segregation energy is a form's energy less that of the guest's lowest form in the perfect crystal, so a negative one means that the boundary binds it. Whether the guest would dissolve or precipitate isn't tested.", "known_errors": "In our tests on 6 cases in conducting compounds, twice the area moved the lowest segregation energy by 0.03 eV on average (3% of the mean size, and at most 0.05 eV), and the change in the work of separation by 0.02 eV on average (2% of the mean size, and at most 0.03 eV). Harder searches on other potentials found a form over 0.05 eV lower, in the bulk or at the boundary, in 1 of 20 random cases, and on the faces in 1 of 20. The wider cells were of NiAl, RuAl and TiN, the searches were in those, ZrN and TaN, and neither had a silicide or an antisite.", "lab_check": "Too few measurements could be compared to pass or fail our segregation energies in conducting compounds. Against the only one, a loosely measured free energy in NiAl, r²SCAN bound the guest too strongly, by 438% of the measured size.", "clean_boundary": {"method": "r²SCAN", "crystal": "C54", "disorientation_deg": 58.59, "energy_J_m2": 0.306, "excess_volume_A": -0.12, "work_of_separation_J_m2": 3.55, "roomiest_hole_radius_A": 1.76, "roomiest_hole_radius_in_the_bulk_A": 1.74, "repeat_in_coincidence_cells": 1, "found_by": "A search of 928 trials on interatomic potentials, ranked by the learned PET-MAD, varied the grains' slide, the boundary's number of atoms and its repeat, at the crystal's composition. r²SCAN relaxed the lowest candidates, and this is the lowest of those that ended soundly, or the simplest that ties with it."}, "in_the_perfect_crystal": [{"form": "in place of Si", "r²SCAN": {"site_without_the_guest": {"neighbours": "5 Si at a mean 2.66 Å and 5 Ti at a mean 2.67 Å", "Voronoi_volume_A3": 13.9}, "guest_to_neighbours_A": {"Ti": [2.62, 2.62, 2.77, 2.77, 2.83], "Si": [2.68, 2.68, 2.79, 2.89, 2.9, 3.21, 3.21, 3.21, 3.21]}, "guest_Voronoi_volume_A3": 15.3, "largest_move_of_the_host_A": 0.17, "guest_Bader_charge_e": -0.59}}], "at_the_boundary": [{"form": "in place of Si, 2.0 Å from the plane", "such_places_per_nm2": 9.95, "r²SCAN": {"site_without_the_guest": {"neighbours": "5 Si at a mean 2.62 Å and 5 Ti at a mean 2.67 Å", "Voronoi_volume_A3": 13.7}, "guest_to_neighbours_A": {"Ti": [2.63, 2.63, 2.76, 2.77, 2.83], "Si": [2.67, 2.69, 2.78, 2.81, 2.89, 3.18, 3.2, 3.2]}, "guest_Voronoi_volume_A3": 15.2, "largest_move_of_the_host_A": 0.19, "guest_Bader_charge_e": -0.58, "segregation_energy_eV": 0.3}}, {"form": "in place of Si, 2.1 Å from the plane", "such_places_per_nm2": 9.95, "r²SCAN": {"site_without_the_guest": {"neighbours": "6 Si at a mean 2.71 Å and 5 Ti at a mean 2.66 Å", "Voronoi_volume_A3": 13.7}, "guest_to_neighbours_A": {"Ti": [2.61, 2.61, 2.76, 2.76, 2.84], "Si": [2.66, 2.67, 2.78, 2.85, 2.87, 3.17, 3.18, 3.19, 3.2]}, "guest_Voronoi_volume_A3": 15.0, "largest_move_of_the_host_A": 0.17, "guest_Bader_charge_e": -0.56, "segregation_energy_eV": 0.31}}, {"form": "in place of Si, on the plane", "such_places_per_nm2": 4.98, "r²SCAN": {"site_without_the_guest": {"neighbours": "8 Si at a mean 2.82 Å and 5 Ti at a mean 2.63 Å", "Voronoi_volume_A3": 13.6}, "guest_to_neighbours_A": {"Ti": [2.6, 2.61, 2.77, 2.77, 2.77], "Si": [2.68, 2.68, 2.87, 2.87, 2.87, 3.05, 3.18, 3.18, 3.28]}, "guest_Voronoi_volume_A3": 15.1, "largest_move_of_the_host_A": 0.2, "guest_Bader_charge_e": -0.64, "segregation_energy_eV": 0.39}}, {"form": "in place of Si, on the plane", "such_places_per_nm2": 4.98, "r²SCAN": {"site_without_the_guest": {"neighbours": "5 Ti at a mean 2.61 Å and 6 Si at a mean 2.72 Å", "Voronoi_volume_A3": 13.6}, "guest_to_neighbours_A": {"Ti": [2.64, 2.64, 2.7, 2.7, 2.78], "Si": [2.66, 2.74, 2.8, 2.8, 2.9, 3.1, 3.31, 3.31, 3.32]}, "guest_Voronoi_volume_A3": 15.2, "largest_move_of_the_host_A": 0.16, "guest_Bader_charge_e": -0.6, "segregation_energy_eV": 0.5}}], "lowest_form": {"segregation_energy_eV": {"r²SCAN": 0.3, "PBEsol": 0.28, "RPBE": 0.25}, "agreement": "The methods agree on the sign. In r²SCAN, PBEsol and RPBE the guest prefers the bulk. They span 0.05 eV, or 17% of the largest."}, "cohesion": {"method": "The cell is parted at the weakest cut that was found for the clean boundary (others may be as weak) by 13 Å of vacuum, with a dipole correction, and relaxed. The change in the work of separation is the guest's energy on the faces less that in its lowest form at the boundary (Rice and Wang's measure), so a positive one strengthens it and a negative one embrittles it. This is ideal brittle parting, with no plasticity, and it matters only as far as the guest gathers there. r²SCAN relaxed 2 of the potential's forms on the faces.", "lab_check": "Too few measurements could be compared to pass or fail our changes to cohesion in conducting compounds. r²SCAN had the right sign for 0 of 2 guests that mechanical tests find to strengthen NiAl's boundaries, or for 2 of 2 with the guest left where the cut finds it. No other compound was checked.", "doubts": ["Some of these results are doubtful; see the notes after them."], "with_the_guest_in_its_lowest_form_on_or_just_under_either_face": {"form": "in place of Si, 0.7 Å beyond the outermost plane of a face that ends in Si and Ti", "r²SCAN": {"site_without_the_guest": {"neighbours": "5 Si at a mean 2.77 Å and 3 Ti at a mean 2.62 Å"}, "guest_off_that_site_A": 0.92, "guest_to_neighbours_A": {"Si": [2.62, 3.0, 3.18], "Ti": [2.8, 2.89, 3.22]}, "largest_move_of_the_host_A": 0.54, "guest_Bader_charge_e": -0.4, "change_in_work_function_eV": 0.01, "segregation_energy_eV": -1.78}, "change_in_work_of_separation_eV_per_guest": {"r²SCAN": -2.08, "PBEsol": -1.92, "RPBE": -1.97}, "at_this_coverage": {"r²SCAN": {"J_m2": -0.41, "percent_of_the_clean_work": -11.7}}, "agreement": "The methods agree on the sign. In r²SCAN, PBEsol and RPBE it lowers the work of separation of the boundary. They span 0.16 eV, or 8% of the largest."}, "with_the_guest_left_where_that_cut_finds_it": {"form": "in place of Si, 0.7 Å beyond the outermost plane of a face that ends in Si and Ti", "r²SCAN": {"site_without_the_guest": {"neighbours": "4 Ti at a mean 2.58 Å and 5 Si at a mean 2.84 Å"}, "guest_off_that_site_A": 0.76, "guest_to_neighbours_A": {"Ti": [2.68, 2.72, 2.83, 3.15], "Si": [3.12, 3.19, 3.37, 3.38, 3.59, 3.72]}, "largest_move_of_the_host_A": 1.41, "guest_Bader_charge_e": -0.8, "change_in_work_function_eV": 0.15, "segregation_energy_eV": -1.6}, "change_in_work_of_separation_eV_per_guest": {"r²SCAN": -1.91, "PBEsol": -1.6, "RPBE": -1.78}, "at_this_coverage": {"r²SCAN": {"J_m2": -0.38, "percent_of_the_clean_work": -10.7}}, "agreement": "The methods agree on the sign. In r²SCAN, PBEsol and RPBE it lowers the work of this parting, which isn't the easiest. They span 0.31 eV, or 16% of the largest."}, "notes_on_the_results": {"doubts": ["The host's moves on the faces count from a stored cell, which moves by up to 0.6 Å with no guest.", "In r²SCAN, on the faces, the cell without the guest is magnetic, which may be an artefact."]}}, "structure": {"about": "The lowest form at the boundary, relaxed in r²SCAN, in Å, from the guest outwards. The boundary is normal to z.", "cell": [[8.228, 4.885, 0.0], [-8.228, 4.885, 0.0], [0.0, 0.0, 28.94]], "atoms": "Sb 0.00 0.00 0.00; Ti -0.80 2.50 0.06; Ti -0.80 -2.51 0.08; Si 0.74 1.30 2.22; Si 0.66 -1.32 -2.25; Ti 1.35 -1.19 2.09; Ti 1.35 1.16 -2.12; Si 2.78 -0.01 -0.01; Si -1.50 -1.07 2.12; Ti -2.83 -0.01 0.06; Si -1.53 1.24 -2.12; Si 2.05 2.44 -0.01; Si -2.08 -1.26 -2.07; Si 2.05 -2.46 -0.01; Si -2.19 1.46 2.07; Si -0.04 -0.02 4.14; Ti 3.36 1.26 2.07; Ti 3.37 -1.28 -2.10; Si 0.58 3.59 -2.09; Ti -0.75 -0.11 -4.15; Si 0.68 -3.62 2.07; Si -3.55 2.45 0.01; Si -3.55 -2.46 0.01; Ti 1.33 3.71 2.07; Ti 1.32 -3.74 -2.09; Si -1.46 -3.69 -2.07; Si -2.18 -3.47 2.08; Si -1.38 3.90 2.09; Si 4.01 -1.18 2.08; Si 2.06 -0.12 -4.20; Si 4.11 1.16 -2.10; Si -0.02 2.33 -4.17; Si -4.15 1.15 -2.09; Ti -0.76 2.43 4.08; Ti -0.75 -2.47 4.08; Si -4.24 -1.18 2.07; Si 2.64 -0.01 4.15; Si -0.06 -2.57 -4.21; Ti -2.81 0.00 4.08; Si 2.04 -2.46 4.15; Si 2.06 2.45 4.16; Ti -4.87 -1.29 -2.09; Ti -4.89 1.27 2.06; Si -3.53 -0.11 -4.16; Si 2.65 2.33 -4.18; Ti 5.47 -0.01 0.05; Ti -2.81 2.34 -4.15; Si 2.64 -2.57 -4.17; Si -5.59 -0.01 -0.01; Ti -2.80 -2.55 -4.15; Si -3.54 2.44 4.12; Si -3.54 -2.45 4.12; Si 4.71 -0.11 -4.17; Si 0.59 1.05 -6.24; Si 0.59 -1.29 6.21; Si -0.01 4.87 4.12; Ti 1.31 1.15 6.21; Si -1.48 1.17 6.18; Ti 1.31 -1.40 -6.26; Si -1.47 -1.37 -6.23; Si 6.14 -1.23 -2.08; Si -2.07 -1.27 6.18; Si -2.08 1.07 -6.22; Ti 5.43 -0.01 4.08; Si -5.59 -0.01 4.14; Ti 3.37 -1.29 6.21; Ti 3.37 1.05 -6.26; Si 0.59 3.59 6.21; Ti 1.31 3.49 -6.25; Si -1.47 3.51 -6.23; Si 0.60 -3.84 -6.25; Ti 1.31 -3.73 6.21; Si -1.48 -3.71 6.18; Si -2.07 3.62 6.18; Si -6.20 -0.12 -4.17; Si 4.09 1.15 6.21; Si -4.14 1.15 6.21; Si 4.09 -1.39 -6.24; Si -4.14 -1.39 -6.23; Ti -4.86 1.05 -6.25; Ti -4.86 -1.29 6.21; Si -8.21 0.00 0.01; Ti -0.74 -0.11 8.25; Si -0.02 -0.22 -8.30; Si 2.04 -0.13 8.28; Ti 7.48 -0.11 -4.15; Si -0.03 2.33 8.27; Ti -0.75 2.22 -8.30; Si -0.03 -2.56 8.27; Si 2.63 -0.24 -8.33; Ti -0.74 -2.66 -8.30; Ti -2.80 -0.22 -8.30; Si 6.15 1.06 -6.23; Si 2.05 2.20 -8.33; Si 2.05 -2.69 -8.33; Si -3.52 -0.12 8.27; Si 2.64 2.31 8.28; Ti -2.81 2.33 8.25; Si 2.64 -2.57 8.28; Ti -2.81 -2.56 8.25; Si -3.52 2.23 -8.30; Si -3.52 -2.66 -8.30; Si 4.71 -0.12 8.27; Si -0.03 4.67 -8.30; Ti 5.42 -0.22 -8.30; Si -5.59 -0.24 -8.33; Si -6.19 -0.13 8.28; Si 0.59 1.04 10.34; Si -1.48 0.95 -10.35; Si 0.57 -1.51 -10.38; Si -1.47 -1.38 10.33; Ti 1.31 -1.40 10.36; Ti 1.32 0.94 -10.44; Si -2.08 1.06 10.33; Si -2.07 -1.49 -10.35; Si 0.57 3.38 -10.38; Ti 3.37 1.04 10.36; Ti 1.31 3.49 10.36; Si -1.47 3.50 10.33; Si 0.60 -3.84 10.34; Ti 3.36 -1.51 -10.44; Si -2.07 3.39 -10.35; Ti 7.49 -0.12 8.25; Si -1.48 -3.94 -10.35; Si 4.08 -1.40 10.34; Si 4.11 0.93 -10.38; Si -4.12 0.93 -10.38; Si -4.15 -1.40 10.34; Ti 1.32 -3.95 -10.44; Ti -4.86 1.04 10.36; Ti -4.87 -1.51 -10.44; Si 6.15 1.06 10.33; Si -0.02 -0.22 12.40; Ti -0.76 -0.33 -12.42; Si 1.94 -0.54 -12.42; Si -0.13 2.11 -12.42; Ti -0.75 2.22 12.40; Ti -0.74 -2.66 12.40; Si 2.63 -0.25 12.44; Ti -2.80 -0.22 12.40; Si -0.13 -2.77 -12.42; Si 2.04 2.20 12.44; Si 2.74 1.90 -12.42; Si -3.42 -0.33 -12.42; Si 2.04 -2.69 12.44; Ti -2.78 2.11 -12.42; Ti -2.78 -2.78 -12.42; Si 2.74 -2.98 -12.42; Si -3.52 2.22 12.40; Si -3.52 -2.66 12.40; Si -0.03 4.67 12.40; Si 4.81 -0.33 -12.42; Ti 5.42 -0.22 12.40; Si -5.59 -0.25 12.44; Si -6.29 -0.54 -12.42; Ti 1.32 0.94 -14.40; Ti 7.46 -0.33 -12.42; Si 0.57 -1.51 -14.45; Si -1.48 0.95 14.46; Si -2.07 -1.50 14.46; Si 0.57 3.38 -14.45; Ti 3.36 -1.51 -14.40; Ti 1.32 -3.95 -14.40; Si -2.07 3.39 14.46; Si 4.11 0.93 -14.45; Si -4.12 0.93 -14.45; Si -1.48 -3.94 14.46; Ti -4.87 -1.51 -14.40"}, "run_times": ["relaxations with the learned potential PET-MAD, which propose the guest's sites, 3 runs (96 to 168 atoms): 73 to 320 s each on 16 vCPUs (AMD EPYC, Intel Xeon).", "r²SCAN relaxation, 8 runs (96 to 168 atoms): 48 to 872 s each on 8 vCPUs (AMD EPYC, Intel Xeon).", "r²SCAN single point, with a search for lower electronic states, in the DFT code, 2 runs (96 atoms): 234 to 284 s each on 8 vCPUs (AMD EPYC).", "PBEsol stresses of the perfect crystal, for its lattice, in the DFT code (6 atoms): 76 s on 16 vCPUs (AMD EPYC).", "PBEsol single point, with a search for lower electronic states, in the DFT code, 2 runs (96 atoms): 118 to 220 s each on 8 vCPUs (AMD EPYC).", "RPBE stresses of the perfect crystal, for its lattice, in the DFT code (6 atoms): 59 s on 16 vCPUs (AMD EPYC).", "RPBE single point, with a search for lower electronic states, in the DFT code, 2 runs (96 atoms): 158 to 164 s each on 8 vCPUs (Intel Xeon).", "r²SCAN single point, with a search for lower electronic states, in the DFT code, 2 runs (168 atoms): 30 to 74 s each on one H200.", "r²SCAN single point, with a search for lower electronic states, in the DFT code, 4 runs (168 atoms): 411 to 673 s each on 16 vCPUs (Intel Xeon).", "PBEsol single point, with a search for lower electronic states, in the DFT code (168 atoms): 643 s on 16 vCPUs (Intel Xeon).", "PBEsol single point, with a search for lower electronic states, in the DFT code, 2 runs (168 atoms): 18 to 33 s each on one H200.", "RPBE single point, with a search for lower electronic states, in the DFT code, 2 runs (168 atoms): 240 to 246 s each on 16 vCPUs (AMD EPYC, Intel Xeon).", "r²SCAN relaxation, in which at least one calculation stopped for want of memory, 5 runs: 290 to 1,163 s each on 8 vCPUs (AMD EPYC, Intel Xeon).", "r²SCAN relaxation, 4 runs (168 atoms): 521 to 1,142 s each on 16 vCPUs (AMD EPYC).", "r²SCAN relaxation (168 atoms): 31 s on one H100.", "r²SCAN single point, with a search for lower electronic states, in the DFT code, 2 runs (168 atoms): 74 to 87 s each on one H100.", "PBEsol single point, with a search for lower electronic states, in the DFT code, 2 runs (168 atoms): 30 to 33 s each on one H100.", "RPBE single point, with a search for lower electronic states, in the DFT code, 2 runs (168 atoms): 27 to 36 s each on one H100.", "RPBE single point, with a search for lower electronic states, in the DFT code (168 atoms): 27 s on one H200."]}